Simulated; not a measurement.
{"formula": "NbClF8", "space_group": "Pcca", "property": "electric field gradients and quadrupole couplings", "method": {"name": "r²SCAN+rVV10", "program": "dft", "known_error": "In our tests on 74 crystals, 83 quadrupole couplings of various elements lay typically 10% from the measured ones, and within 25% four times in five, though small ones can be far off."}, "notes": ["The gradients are for atoms at rest. Vzz is the tensor's principal value of largest size. A coupling is the size of eQVzz/h, for the isotope's tabulated quadrupole moment Q (Stone, IAEA, INDC(NDS)-0833, 2021). A site's number counts its element's sites in the structure's order.", "The remaining notes are on the crystal's structure and ground state.", "In a crystal of molecules, the gap in r²SCAN+rVV10 was typically 35 to 45% narrower than by G₀W₀ in our tests."], "values": {"sites": {"Nb": {"Vzz_1e21_V_per_m2": -6.8, "asymmetry": 0.07, "isotope": "93Nb", "quadrupole_coupling_size_MHz": 52.6, "highest_NQR_line_MHz": 8.77}, "Cl": {"Vzz_1e21_V_per_m2": -78.5, "asymmetry": 0.19, "Vzz_axis": "at 90° to its shortest bond (to F)", "isotope": "35Cl", "quadrupole_coupling_size_MHz": 155, "highest_NQR_line_MHz": 78.0}, "F1": {"Vzz_1e21_V_per_m2": 2.94, "asymmetry": 0.3}, "F2": {"Vzz_1e21_V_per_m2": 10.6, "asymmetry": 0.18}, "F3": {"Vzz_1e21_V_per_m2": 3.22, "asymmetry": 0.22}, "F4": {"Vzz_1e21_V_per_m2": 36.9, "asymmetry": 0.22}}}, "structure": {"cell": {"a": 9.671, "b": 5.774, "c": 10.319}, "sites": [["Nb", "4c", 0, 0.398, 0.25], ["Cl", "4d", 0.25, 0, 0.0337], ["F", "8f", 0.1007, 0.3702, 0.4054], ["F", "8f", 0.1168, 0.1441, 0.1805], ["F", "8f", 0.1206, 0.3806, 0.685], ["F", "8f", 0.1478, 0.1121, 0.9285]], "relaxed_in": "r²SCAN+rVV10", "starting_structure": "a measured one from the Crystallography Open Database"}, "ground_state": {"method": "r²SCAN+rVV10", "program": "dft", "energy_above_hull_meV_per_atom": 0, "magnetic_order": "none"}, "notes_on_the_results": {"notes": ["By Löwdin's projections, Cl's p orbital along the axis of Vzz holds 1.98 electrons, and the two across it 0.87 each on average. These counts move charge from anions to cations, so they compare only between sites with like neighbours, and to about 0.03 electron. In our tests such counts followed large changes of a gradient, but not always those of about 10%.", "The remaining notes are on the crystal's structure and ground state.", "Its volume ends 5% smaller than in the measured structure from which it began. The calculation leaves out thermal and zero-point expansion."]}, "run_times": {"this_property": ["r²SCAN+rVV10 single point with electric field gradients (40 atoms, 72 k-points): 17 s on 16 vCPUs (Intel Xeon).", "r²SCAN+rVV10 single point (40 atoms, 72 k-points): 29 s on 16 vCPUs (Intel Xeon).", "Together these used 12 vCPU-minutes."]}}